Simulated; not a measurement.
{"material": "amorphous La₂O₃", "defect": "F in place of O", "method": "These results are calculated by density functional theory, in the hybrid HSE06 unless a key names another functional. The film is modelled by 6 periodic cells, with no surface, which were chosen from 9 for a low energy and a wide gap. First the learned potential PET-MAD-S 1.6 quenched them from the melt at about 400 K/ps, with springs to keep hot anions from pairing. r²SCAN then aged each by keeping whichever of over 100 local disturbances lowered it, and r²SCAN+rVV10 relaxed it to zero stress. Plain r²SCAN then relaxed its atoms once more. Each site is a random O atom of a cell. The film only relaxes about the defect, and isn't melted or annealed with it, so an impurity that was there during growth may be bonded otherwise. Our plane-wave PAW DFT code relaxed each charge at fixed volume and spin, first in r²SCAN (500 eV) from distorted starts and from the neighbouring charges' structures, and then in HSE06 (450 eV) from the best of those, at Γ. Spin–orbit coupling and zero-point motion are left out. Charged cells have Kumagai and Oba's correction, and vertical levels that of Gake et al., both in our own code, with the film's dielectric constants from perturbation theory in r²SCAN, at Γ in one to three of its cells.", "known_error": "In our tests, mostly on vacancies, H and main-group guests in oxides and nitrides, a site's thermodynamic level in HSE06 moved by 0.05 eV in VASP at the same structures (root mean square), by 0.2 in a cell four times as large, and by 0.2 with 60% more starts, which moved a mean of six sites by 0.1. Most hardly moved, and a few by 1 eV or more. Those starts moved HSE06's vertical levels by 0.4 eV, and formation energies in both HSE06 and r²SCAN by 0.2, apart from two sites in Si₃N₄. Where we compared them, HSE06's gaps of such cells lay from about 1.5 eV under measured ones (SiO₂ and AlN) to about 1 over (Nb₂O₅), so whether a level near an edge is in a real film's gap isn't settled.", "check_against_measurements": "In HSE06, eleven vertical levels in amorphous oxides were 0.9 eV from measured absorption, photoemission and detrapping energies (root mean square), which misses our bar of 0.6, though an absorption also has the attraction that these leave out. The error in a change was 1.2 eV, against 2.1 for predicting none. HSE06's thermodynamic levels in two silicate glasses failed against redox potentials in melts: under 80% of pairs were in order, and changes were worse than predicting none. A melt compensates each charge and these cells don't, and the errors follow the defect's charge, by about 1 eV for each unit.", "definitions": "A level is the Fermi level at which two relaxed charges are equal in energy, whatever barrier lies between them. A vertical level keeps the atoms of its first charge, and has no attraction between electron and hole. Each method's edges are its own highest filled and lowest empty levels of the same cell with nothing added. They can be tail states, and they and the film's own traps can lie on the miscoordinated atoms that a fast quench leaves. U is the level at which a charge gains an electron less that at which it loses one. It is given only at sites where every carrier is on or beside the defect, so its mean needn't be the difference of the mean levels. A carrier counts as spread if under about half of it lies in a sphere of 15 atoms' volume. So small a cell can't hold a shallow, hydrogen-like state. A state with no unpaired electron is spin-restricted. Each method has its own state of each charge, which is the lowest that it found, except that one with a spread carrier has to be 0.7 eV lower to count, and one with a carrier trapped elsewhere 0.5 eV. Charges that weren't tried can be lower, as the film itself can trap further carriers. A bond is any contact within 0.45 Å of the covalent radii's sum that no third atom bridges at over 80°. Formation energies have the Fermi level at the method's own valence edge, and exchange atoms with F₂ molecules and O₂ molecules. They leave out what the glass itself gained, where undoing the defect shows a gain. An atom's spin or share is that in its Voronoi cell.", "charges_tried": ["+1", "0", "−1"], "site": "4 of 6", "place_angstrom": [3.04, 2.19, 5.17], "bonds_of_the_O_that_was_there_in_r2scan": "La at 2.36, La at 2.39, La at 2.42, La at 2.45 Å", "the_host_cells_atoms_by_number_of_bonds_in_r2scan": {"La": {"5": 1, "6": 29, "7": 12}, "O": {"3": 2, "4": 48, "5": 13}}, "structure_before_relaxing_made_from_the_r2scan_host": {"lattice_angstrom": [[11.757, 0.444, 0.135], [0.454, 12.668, -0.64], [0.139, -0.635, 12.331]], "positions_angstrom": {"La1": [8.71, 5.43, 1.19], "La2": [9.55, 11.95, 7.87], "La3": [7.86, 2.36, 2.75], "La4": [1.95, 3.36, 6.98], "La5": [11.93, 8.4, 2.04], "La6": [4.25, 1.99, 0.21], "La7": [7.84, 1.66, 11.31], "La8": [10.74, 0.7, 5.07], "La9": [5.92, 7.7, 11.26], "La10": [7.96, 8.59, 8.49], "La11": [1.58, 0.22, 9.69], "La12": [5.89, 8.88, 5.01], "La13": [4.77, 3.44, 4.09], "La14": [8.48, 4.96, 9.33], "La15": [11.64, 6.86, 7.69], "La16": [9.58, 9.23, 5.08], "La17": [0.75, 4.05, 10.49], "La18": [1.77, 1.39, 3.23], "La19": [6.97, 2.6, 7.31], "La20": [8.02, 5.66, 5.15], "La21": [7.64, 12.29, 4.85], "La22": [10.27, 7.35, 11.23], "La23": [2.16, 4.77, 1.53], "La24": [5.25, -0.96, 9.1], "La25": [11.74, 10.65, 10.45], "La26": [5.3, 6.48, 2.18], "La27": [1.14, 10.42, 6.13], "La28": [3.4, 10.69, 11.77], "La29": [4.45, 4.34, 10.56], "La30": [5.99, 12.09, 1.92], "La31": [3.02, 10.23, 2.89], "La32": [3.41, 8.79, 8.27], "La33": [8.03, 10.83, 11.3], "La34": [2.44, 7.03, 4.78], "La35": [10.4, 11.67, 1.53], "La36": [8.1, 8.89, 1.88], "La37": [10.56, 2.59, 7.92], "La38": [-0.41, 4.47, 4.18], "La39": [3.42, 0.09, 6.18], "La40": [2.16, 7.85, -0.99], "La41": [11.33, 1.46, 12.9], "La42": [5.42, 6.02, 7.64], "O43": [1.22, 5.28, 5.9], "O44": [2.26, 9.37, 10.19], "O45": [12.27, 3.6, 2.28], "O46": [11.42, 0.79, 2.72], "O47": [8.13, 8.54, 11.21], "O48": [9.83, 7.42, 1.35], "O49": [8.14, 11.16, 1.25], "O50": [7.15, 7.37, 3.6], "O51": [9.23, 4.46, 3.45], "O52": [9.61, 6.99, 8.87], "O53": [2.68, 3.68, -0.59], "O54": [0.21, 11.49, 8.22], "O55": [11.57, 2.82, 5.55], "O56": [4.14, 5.89, 12.44], "O57": [7.67, 10.12, 3.98], "O58": [8.8, 4.18, 7.06], "O59": [11.78, 2.26, 10.63], "O60": [3.45, 11.12, 7.32], "O61": [9.78, 4.99, 11.3], "O62": [6.14, 4.03, 8.84], "O63": [3.19, -0.22, 2.12], "O64": [0.87, 6.11, 3.08], "O65": [4.05, 6.95, 9.64], "O66": [11.14, 9.86, 0.01], "O67": [1.39, 9.01, 4.0], "O68": [4.2, 7.62, 6.37], "O69": [7.09, 7.39, 6.56], "O70": [13.69, 14.31, 7.12], "O71": [5.5, 10.52, 0.1], "O72": [5.76, 9.51, 9.17], "O73": [6.49, 4.34, 2.66], "O74": [6.12, 1.35, 4.09], "O75": [7.22, -0.28, 10.12], "O76": [0.99, 5.61, 12.44], "O77": [6.4, 1.03, 0.96], "O78": [5.87, 2.76, 11.55], "O79": [8.88, 1.02, 6.71], "O80": [3.78, -0.25, 10.81], "O81": [12.29, 7.08, 9.96], "O82": [5.61, 0.5, 7.2], "O83": [6.84, 6.63, 9.42], "O84": [1.34, 8.31, 6.98], "O85": [6.98, 7.05, 0.62], "O86": [3.42, 2.74, 2.22], "O87": [8.81, 0.43, 3.86], "O88": [9.71, -0.54, 12.38], "O89": [10.12, 6.95, 5.48], "O90": [10.69, 11.2, 5.74], "O91": [6.01, 4.39, 5.95], "O92": [0.95, -0.69, 11.87], "O93": [3.63, 5.39, 3.43], "O94": [8.66, 2.35, 9.26], "O95": [4.29, 8.31, 3.43], "O96": [7.96, 10.53, 6.83], "O97": [9.0, 3.03, 0.78], "O98": [5.02, 11.23, 4.12], "O99": [2.27, 9.46, 0.83], "O100": [10.22, 9.7, 2.94], "O101": [9.67, 10.15, 9.38], "O102": [11.62, 4.51, 8.41], "O103": [2.73, 4.11, 9.02], "O104": [1.92, 11.98, 4.32], "F105": [3.04, 2.19, 5.17]}}, "gap_in_hse06_ev": 4.81, "gap_in_r2scan_ev": 3.78, "levels": [{"charges": "+1/0", "above_valence_edge_in_hse06_ev": 4.06, "below_conduction_edge_in_hse06_ev": 0.76, "above_valence_edge_in_r2scan_ev": 3.28, "notes_on_hse06": ["Here a carrier lies mainly on the film's atoms beyond the defect's first neighbours at charge 0, in a trap that the film has anyway or that the defect made."]}, {"charges": "0/−1", "above_valence_edge_in_hse06_ev": 4.38, "below_conduction_edge_in_hse06_ev": 0.43, "above_valence_edge_in_r2scan_ev": 3.41, "notes_on_hse06": ["Here a carrier lies mainly on the film's atoms beyond the defect's first neighbours at charge 0 and −1, in a trap that the film has anyway or that the defect made."]}], "states_in_hse06": [{"charge": "+1", "unpaired_electrons": 0, "lowest_of_the_charges_tried_at_fermi_levels": "below 4.06 eV", "formation_energy_in_hse06_ev": -3.76, "formation_energy_in_r2scan_ev": -2.95, "correction_included_in_hse06_ev": 0.07, "bonds_of_the_added_F": "La at 2.49, La at 2.51, La at 2.55, La at 2.56 Å", "unpaired_electrons_tried_in_either_method": [0], "starts": {"HSE06": 1, "r²SCAN": 7}, "largest_force_ev_per_angstrom": 0.043, "relaxed_positions_of_atoms_that_moved_over_0.15_angstrom": {"La4": [1.93, 3.42, 7.15], "La37": [10.38, 2.71, 7.83], "O60": [3.56, 11.02, 7.19], "O70": [14.2, 14.32, 7.18], "O103": [2.65, 4.19, 9.13]}}, {"charge": "0", "unpaired_electrons": 1, "carriers": "some trapped elsewhere in the film", "lowest_of_the_charges_tried_at_fermi_levels": "above 4.06 eV and below 4.38 eV", "formation_energy_in_hse06_ev": 0.29, "formation_energy_in_r2scan_ev": 0.33, "bonds_of_the_added_F": "La at 2.48, La at 2.48, La at 2.50, La at 2.60 Å", "atoms_with_most_spin": [{"atom": "La4", "spin": 0.27, "from_the_added_atom_angstrom": 2.6, "bonds": "O at 2.26, O at 2.30, O at 2.34, O at 2.49, F at 2.60, O at 3.11 Å"}, {"atom": "La42", "spin": 0.16, "from_the_added_atom_angstrom": 5.1, "bonds": "O at 2.38, O at 2.40, O at 2.41, O at 2.42, O at 2.47, O at 2.66 Å"}], "other_minima": [{"uncorrected_energy_over_this_in_hse06_ev": 0.07, "unpaired_electrons": 1}, {"uncorrected_energy_over_this_in_hse06_ev": 0.35, "unpaired_electrons": 1}], "unpaired_electrons_tried_in_either_method": [1], "starts": {"HSE06": 4, "r²SCAN": 17}, "largest_force_ev_per_angstrom": 0.024, "relaxed_positions_of_atoms_that_moved_over_0.15_angstrom": {"La4": [2.02, 3.5, 7.21], "La17": [0.63, 4.08, 10.59], "La37": [10.44, 2.74, 7.79], "O56": [4.26, 5.97, 12.35], "O59": [11.84, 2.25, 10.77], "O70": [14.27, 14.38, 7.24], "O91": [6.25, 4.38, 5.87], "O96": [8.13, 10.51, 6.78], "O103": [2.57, 4.24, 9.27]}}, {"charge": "−1", "unpaired_electrons": 0, "carriers": "some trapped elsewhere in the film", "lowest_of_the_charges_tried_at_fermi_levels": "above 4.38 eV", "formation_energy_in_hse06_ev": 4.68, "formation_energy_in_r2scan_ev": 3.73, "correction_included_in_hse06_ev": 0.05, "bonds_of_the_added_F": "La at 2.47, La at 2.50, La at 2.53, La at 2.62 Å", "trapped_pairs": [{"what": "a pair of electrons", "mainly_on": [{"atom": "La4", "share": 0.17, "from_the_added_atom_angstrom": 2.6, "bonds": "O at 2.24, O at 2.31, O at 2.32, F at 2.62, O at 2.65 Å"}]}], "other_minima": [{"uncorrected_energy_over_this_in_hse06_ev": -0.16, "unpaired_electrons": 2, "carriers": "some away from the defect"}], "unpaired_electrons_tried_in_either_method": [0, 2], "starts": {"HSE06": 5, "r²SCAN": 20}, "largest_force_ev_per_angstrom": 0.011, "relaxed_positions_of_atoms_that_moved_over_0.15_angstrom": {"La3": [7.72, 2.31, 2.67], "La4": [1.94, 3.45, 7.35], "La16": [9.76, 9.25, 5.13], "La17": [0.47, 4.0, 10.67], "La22": [10.14, 7.45, 11.23], "La24": [5.17, -0.72, 9.22], "La25": [11.81, 10.45, 10.4], "La29": [4.38, 4.22, 10.48], "La32": [3.54, 8.88, 8.23], "La37": [10.45, 2.73, 7.7], "La39": [3.63, 0.05, 6.15], "La40": [2.2, 7.74, -1.15], "La41": [11.23, 1.31, 12.96], "O46": [11.51, 0.64, 2.73], "O51": [9.25, 4.62, 3.4], "O55": [11.45, 2.81, 5.41], "O56": [4.26, 5.89, 12.3], "O57": [7.78, 9.99, 4.07], "O59": [11.82, 2.2, 10.93], "O60": [3.47, 11.28, 7.24], "O62": [6.26, 4.14, 8.9], "O66": [10.97, 9.9, 0.05], "O70": [13.19, 14.6, 7.33], "O71": [5.36, 10.45, 0.14], "O72": [5.74, 9.69, 8.95], "O80": [3.68, -0.29, 10.99], "O81": [12.12, 7.63, 10.02], "O82": [5.82, 0.23, 7.13], "O90": [10.85, 11.3, 5.68], "O92": [0.85, -0.83, 11.84], "O96": [8.38, 10.43, 6.77], "O99": [2.17, 9.32, 0.84], "O102": [11.39, 4.64, 8.56], "O103": [2.32, 4.54, 9.35], "O104": [2.07, 12.03, 4.37], "F105": [2.85, 2.23, 5.22]}}]}